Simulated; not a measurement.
{"formula": "C6H18Br4N2Po", "space_group": "Cc", "property": "electric field gradients and quadrupole couplings", "method": {"name": "r²SCAN+rVV10", "program": "dft", "known_error": "In our tests on 74 crystals, 83 quadrupole couplings of various elements lay typically 10% from the measured ones, and within 25% four times in five, though small ones can be far off."}, "notes": ["The gradients are for atoms at rest. Vzz is the tensor's principal value of largest size. A coupling is the size of eQVzz/h, for the isotope's tabulated quadrupole moment Q (Stone, IAEA, INDC(NDS)-0833, 2021). A site's number counts its element's sites in the structure's order.", "Spin–orbit coupling is left out, which can move the gradients at and beside Po. In our tests it moved some heavy elements' by next to nothing, and Bi's in Bi₂Se₃ by over half.", "We haven't compared a gradient at Po with measurement, so the known error doesn't cover it.", "Our tests had no ²H, and no ¹⁴N in a molecule. Where water or a CH₃, NH₃ or NH₄ group turns, a measured coupling is an average, and can be far smaller.", "The remaining notes are on the crystal's structure and ground state.", "Nearly all the compounds of Po from which the hull is built are copies of like elements' compounds, so a missing competing phase is likelier than usual.", "In a crystal of molecules, the gap in r²SCAN+rVV10 was typically 35 to 45% narrower than by G₀W₀ in our tests."], "caution": "Some of these results are doubtful; see the notes after them.", "structure": {"cell": {"a": 22.585, "b": 6.923, "c": 10.439, "beta": 110.36}, "sites": [["N", "4a", 0, 0.1511, 0], ["N", "4a", 0.1984, 0.2254, 0.9231], ["H", "4a", 0.0467, 0.1912, 1.0423], ["H", "4a", 0.1712, 0.1373, -0.0407], ["H", "4a", 0.1816, 0.2138, 0.8182], ["H", "4a", 0.1911, 0.3651, -0.0531], ["H", "4a", 0.2686, 0.0155, -0.0351], ["H", "4a", 0.2621, 0.1585, 0.1833], ["H", "4a", 0.2909, 0.2472, 0.9242], ["H", "4a", 0.2895, 0.3788, 0.1421], ["H", "4a", 0.3086, 0.324, 0.3826], ["H", "4a", 0.3616, 0.0023, 0.2295], ["H", "4a", 0.3577, 0.1355, 0.4762], ["H", "4a", 0.3876, 0.171, 0.1353], ["H", "4a", 0.3789, 0.378, 0.5174], ["H", "4a", 0.3958, 0.4248, 0.2975], ["H", "4a", 0.4632, 0.0697, 0.4549], ["H", "4a", 0.4838, 0.1828, 0.3244], ["H", "4a", 0.4853, 0.3639, 0.5827], ["H", "4a", 0.4979, 0.4815, 0.4539], ["C", "4a", 0.2667, 0.1701, -0.0171], ["C", "4a", 0.2925, 0.2219, 0.1328], ["C", "4a", 0.3605, 0.1561, 0.2039], ["C", "4a", 0.3576, 0.2789, 0.4322], ["C", "4a", 0.3934, 0.2764, 0.3323], ["C", "4a", 0.461, 0.2049, 0.3997], ["Po", "4a", 0.1047, 0.2607, 0.4501], ["Br", "4a", 0.0578, 0.2776, 0.666], ["Br", "4a", 0.1498, 0.2302, 0.2285], ["Br", "4a", 0.2304, 0.2733, 0.6263], ["Br", "4a", 0.4748, 0.2675, 0.7841]], "relaxed_in": "r²SCAN+rVV10", "starting_structure": "a guess, made by putting other elements into another crystal's structure, with its cell estimated from like compounds, by learned potentials and a fit to DFT's volumes"}, "values": {"sites": {"N1": {"Vzz_1e21_V_per_m2": 1.37, "asymmetry": 0.35, "isotope": "14N", "quadrupole_coupling_size_MHz": 0.676, "highest_NQR_line_MHz": 0.566}, "N2": {"Vzz_1e21_V_per_m2": 1.01, "asymmetry": 0.96, "isotope": "14N", "quadrupole_coupling_size_MHz": 0.498, "highest_NQR_line_MHz": 0.494}, "H1": {"Vzz_1e21_V_per_m2": 2.93, "asymmetry": 0.01, "isotope": "2H", "quadrupole_coupling_size_MHz": 0.202, "highest_NQR_line_MHz": 0.152}, "H2": {"Vzz_1e21_V_per_m2": 3.07, "asymmetry": 0.03, "isotope": "2H", "quadrupole_coupling_size_MHz": 0.212, "highest_NQR_line_MHz": 0.161}, "H3": {"Vzz_1e21_V_per_m2": 2.97, "asymmetry": 0.01, "isotope": "2H", "quadrupole_coupling_size_MHz": 0.205, "highest_NQR_line_MHz": 0.154}, "H4": {"Vzz_1e21_V_per_m2": 3.12, "asymmetry": 0.02, "isotope": "2H", "quadrupole_coupling_size_MHz": 0.216, "highest_NQR_line_MHz": 0.163}, "H5": {"Vzz_1e21_V_per_m2": 2.66, "asymmetry": 0.09, "isotope": "2H", "quadrupole_coupling_size_MHz": 0.184, "highest_NQR_line_MHz": 0.142}, "H6": {"Vzz_1e21_V_per_m2": 2.67, "asymmetry": 0.06, "isotope": "2H", "quadrupole_coupling_size_MHz": 0.185, "highest_NQR_line_MHz": 0.141}, "H7": {"Vzz_1e21_V_per_m2": 2.69, "asymmetry": 0.08, "isotope": "2H", "quadrupole_coupling_size_MHz": 0.186, "highest_NQR_line_MHz": 0.143}, "H8": {"Vzz_1e21_V_per_m2": 2.63, "asymmetry": 0.06, "isotope": "2H", "quadrupole_coupling_size_MHz": 0.182, "highest_NQR_line_MHz": 0.139}, "H9": {"Vzz_1e21_V_per_m2": 2.77, "asymmetry": 0.02, "isotope": "2H", "quadrupole_coupling_size_MHz": 0.191, "highest_NQR_line_MHz": 0.145}, "H10": {"Vzz_1e21_V_per_m2": 2.69, "asymmetry": 0.02, "isotope": "2H", "quadrupole_coupling_size_MHz": 0.186, "highest_NQR_line_MHz": 0.141}, "H11": {"Vzz_1e21_V_per_m2": 2.8, "asymmetry": 0.03, "isotope": "2H", "quadrupole_coupling_size_MHz": 0.194, "highest_NQR_line_MHz": 0.147}, "H12": {"Vzz_1e21_V_per_m2": 2.68, "asymmetry": 0.04, "isotope": "2H", "quadrupole_coupling_size_MHz": 0.185, "highest_NQR_line_MHz": 0.141}, "H13": {"Vzz_1e21_V_per_m2": 2.79, "asymmetry": 0.03, "isotope": "2H", "quadrupole_coupling_size_MHz": 0.193, "highest_NQR_line_MHz": 0.146}, "H14": {"Vzz_1e21_V_per_m2": 2.6, "asymmetry": 0.02, "isotope": "2H", "quadrupole_coupling_size_MHz": 0.179, "highest_NQR_line_MHz": 0.136}, "H15": {"Vzz_1e21_V_per_m2": 2.65, "asymmetry": 0.07, "isotope": "2H", "quadrupole_coupling_size_MHz": 0.183, "highest_NQR_line_MHz": 0.14}, "H16": {"Vzz_1e21_V_per_m2": 2.64, "asymmetry": 0.08, "isotope": "2H", "quadrupole_coupling_size_MHz": 0.182, "highest_NQR_line_MHz": 0.141}, "H17": {"Vzz_1e21_V_per_m2": 2.82, "asymmetry": 0.02, "isotope": "2H", "quadrupole_coupling_size_MHz": 0.195, "highest_NQR_line_MHz": 0.147}, "H18": {"Vzz_1e21_V_per_m2": 2.92, "asymmetry": 0.02, "isotope": "2H", "quadrupole_coupling_size_MHz": 0.202, "highest_NQR_line_MHz": 0.152}, "C1": {"Vzz_1e21_V_per_m2": 4.4, "asymmetry": 0.12}, "C2": {"Vzz_1e21_V_per_m2": 0.97, "asymmetry": 0.83}, "C3": {"Vzz_1e21_V_per_m2": -0.63, "asymmetry": 0.73}, "C4": {"Vzz_1e21_V_per_m2": 0.51, "asymmetry": 0.7}, "C5": {"Vzz_1e21_V_per_m2": -0.67, "asymmetry": 0.79}, "C6": {"Vzz_1e21_V_per_m2": 4.14, "asymmetry": 0.14}, "Po": {"Vzz_1e21_V_per_m2": -332, "asymmetry": 0.03}, "Br1": {"Vzz_1e21_V_per_m2": 34.6, "asymmetry": 0.24, "Vzz_axis": "towards a neighbouring Po", "isotope": "79Br", "quadrupole_coupling_size_MHz": 258, "highest_NQR_line_MHz": 130}, "Br2": {"Vzz_1e21_V_per_m2": 30.4, "asymmetry": 0.36, "Vzz_axis": "at 80° to the line to its nearest atom, an H", "isotope": "79Br", "quadrupole_coupling_size_MHz": 227, "highest_NQR_line_MHz": 116}, "Br3": {"Vzz_1e21_V_per_m2": 32.8, "asymmetry": 0.24, "Vzz_axis": "towards a neighbouring Po", "isotope": "79Br", "quadrupole_coupling_size_MHz": 244, "highest_NQR_line_MHz": 123}, "Br4": {"Vzz_1e21_V_per_m2": 27.0, "asymmetry": 0.27, "Vzz_axis": "at 81° to the line to its nearest atom, an H", "isotope": "79Br", "quadrupole_coupling_size_MHz": 202, "highest_NQR_line_MHz": 102}}}, "ground_state": {"method": "r²SCAN+rVV10", "program": "dft", "energy_above_hull_meV_per_atom": 60, "magnetic_order": "none"}, "notes_on_the_results": {"notes": ["By Löwdin's projections, Br1's p orbital along the axis of Vzz holds 1.61 electrons, and the two across it 1.95 each on average; Br2's p orbital along the axis of Vzz holds 1.65 electrons, and the two across it 1.94 each on average; Br3's p orbital along the axis of Vzz holds 1.62 electrons, and the two across it 1.94 each on average. These counts move charge from anions to cations, so they compare only between sites with like neighbours, and to about 0.03 electron. In our tests such counts followed large changes of a gradient, but not always those of about 10%.", "Where the asymmetry is near 1, Vzz's sign and axis say little.", "The remaining notes are on the crystal's structure and ground state.", "The crystal's relaxation moved far from the starting structure."]}, "run_times": {"this_property": ["r²SCAN+rVV10 single point with electric field gradients (62 atoms, 72 k-points): 2.6 min on 16 vCPUs (Intel Xeon).", "r²SCAN+rVV10 single point (62 atoms, 72 k-points): 85 s on 16 vCPUs (Intel Xeon).", "Together these used 64 vCPU-minutes."]}}